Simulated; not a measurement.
{"formula": "CaCo2N2", "space_group": "I4/mcm", "property": "electric field gradients and quadrupole couplings", "method": {"name": "r²SCAN", "program": "dft", "known_error": "In our tests on 74 crystals, 83 quadrupole couplings of various elements lay typically 10% from the measured ones, and within 25% four times in five, though small ones can be far off."}, "notes": ["The gradients are for atoms at rest. Vzz is the tensor's principal value of largest size. A coupling is the size of eQVzz/h, for the isotope's tabulated quadrupole moment Q (Stone, IAEA, INDC(NDS)-0833, 2021).", "The remaining notes are on the crystal's structure and ground state.", "r²SCAN puts the magnetic metals Cr, Fe and Co too low in energy beside many of their compounds, so this crystal's energy above the hull may be too high."], "caution": "Some of these results are doubtful; see the notes after them.", "structure": {"cell": {"a": 5.97, "c": 7.693}, "sites": [["Ca", "4a", 0, 0, 0.25], ["Co", "8h", 0.1331, 0.6331, 0], ["N", "8h", 0.3362, 0.8362, 0]], "relaxed_in": "r²SCAN", "starting_structure": "a calculated one from the Open Quantum Materials Database"}, "values": {"sites": {"Ca": {"Vzz_1e21_V_per_m2": 0.5, "asymmetry": 0.0, "isotope": "43Ca", "quadrupole_coupling_size_MHz": 0.496, "highest_NQR_line_MHz": 0.106}, "Co": {"Vzz_1e21_V_per_m2": -3.29, "asymmetry": 0.6, "Vzz_axis": "at right angles to c (towards a neighbouring N)", "isotope": "59Co", "quadrupole_coupling_size_MHz": 33.4, "highest_NQR_line_MHz": 6.9}, "N": {"Vzz_1e21_V_per_m2": -3.34, "asymmetry": 0.68, "isotope": "14N", "quadrupole_coupling_size_MHz": 1.65, "highest_NQR_line_MHz": 1.52}}}, "ground_state": {"method": "r²SCAN", "program": "dft", "energy_above_hull_meV_per_atom": 129, "magnetic_order": "none"}, "notes_on_the_results": {"notes": ["By Löwdin's projections, Co's d orbitals hold 7.74 electrons, and dxy + dx²−y² − (dxz + dyz)/2 − dz² is +0.45, with z along the axis of Vzz. These counts move charge from anions to cations, so they compare only between sites with like neighbours, and to about 0.03 electron. A positive imbalance makes Vzz more positive, but uneven p orbitals, which aren't counted, often outweigh it.", "At Ca and N, a coarser mesh of k-points may change the gradient by up to a quarter, or by 0.04 × 10²¹ V/m² where it is small.", "The remaining notes are on the crystal's structure and ground state.", "The ground state's bands, in r²SCAN, touch or overlap only slightly, and that functional can close a real gap."]}, "run_times": {"this_property": ["r²SCAN single point with electric field gradients (10 atoms, 15×15×15 k-mesh): 8 s on 16 vCPUs (AMD EPYC).", "r²SCAN single point with electric field gradients (10 atoms, 11×11×11 k-mesh): 22 s on 4 vCPUs (Intel Xeon).", "r²SCAN single point (10 atoms, 9×9×9 k-mesh): 22 s on 4 vCPUs (Intel Xeon).", "Together these used 5.1 vCPU-minutes."]}}